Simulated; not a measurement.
{"formula": "V6FeGe", "space_group": "Pm-3", "property": "plasma frequency and Fermi velocity", "method": {"name": "r²SCAN", "program": "The DFT code and BoltzTraP2 26.3.1", "known_error": "In our tests on 28 metals, its plasma frequencies missed the measured ones by 13% in the median and were mostly too high, most of all in the magnets Fe and FeSn, at 1.7 and 2.6 times the measured."}, "notes": ["BoltzTraP2 interpolated the bands from 396 irreducible k-points. The sums over the Fermi surface are at 300 K, without spin–orbit coupling. The plasma frequency is Drude's, unscreened. All electrons are taken to have one mean free path λ, which isn't calculated. Correlations that make electrons heavier are left out.", "These are the figures of the magnetic order that is given, and can change much with that order.", "The remaining notes are on the crystal's structure and ground state.", "r²SCAN puts the magnetic metals Cr, Fe and Co too low in energy beside many of their compounds, so one that has been made can seem unstable, most of all where that element is among its competing phases.", "r²SCAN can give a metal moments that are too large, or that the real one lacks, and can choose the wrong order."], "structure": {"cell": {"a": 4.692}, "sites": [["V", "6f", 0.2427, 0, 0.5], ["Fe", "1a", 0, 0, 0], ["Ge", "1b", 0.5, 0.5, 0.5]], "relaxed_in": "r²SCAN", "starting_structure": "a calculated one from the Alexandria database"}, "values": {"plasma_frequency_eV": 2.54, "rms_fermi_velocity_1e5_m_per_s": 1.76, "resistivity_times_mean_free_path_1e-16_ohm_m2": 14.9}, "ground_state": {"method": "r²SCAN", "program": "dft", "energy_above_hull_meV_per_atom": 23, "magnetic_order": "antiferromagnetic"}, "notes_on_the_results": {"notes": ["On their own k-mesh, these sums have 1.02 states per eV and atom at the Fermi level."]}, "run_times": {"this_property": ["r²SCAN single point with band energies, 7 runs (16 atoms, 432 k-points, spin-polarised): from 20 s (bands at 61 k-points) to 60 s (bands at 320 k-points) on 16 vCPUs (AMD EPYC), summing to 5.0 min.", "BoltzTraP2, band interpolation and Boltzmann transport, 4 runs (16 atoms, 22 bands): from 9 s (24 irreducible k-points) to 13 s (396 irreducible k-points) on 4 vCPUs (AMD EPYC), summing to 41 s.", "Together these used 83 vCPU-minutes."]}}